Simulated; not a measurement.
{"series": "Ions by the loss of Me from MMe2(PMe3), in the gas", "what_changes": "the central atom, M", "about": "These values are gathered from the members' own records, and the series may have further members that aren't given here. A pair of members is compared in the methods that have both. The methods disagree on it if two put it in opposite orders, each by more than any stated margin, and it's otherwise too close to tell if one is within that margin. Signs are counted likewise. A percentage is null where the mean size is within the margin. Agreement between methods doesn't show that they're right.", "quantities": [{"quantity": "the threshold at 0 K of dissociative attachment, with the electron on what is lost, in eV", "methods_and_checks": ["A threshold is the least energy that an electron has to bring for the parts at rest, with no barrier or resonance calculated, and a negative one means that the step gives out energy. Single points in PySCF, in a triple-zeta basis with diffuse functions (quadruple zeta for CCSD(T)), on ωB97X-D3(BJ) structures, with a shared spin–orbit shift and, unless the value is vertical, zero-point energy. A member may never have been made. Each ion has the lowest form that any start reached. Other isomers weren't searched for, and may lie lower. Thresholds of attachment aren't checked against measurements."], "members": [{"member": "e⁻ + PdMe2(PMe3) → PdMe(PMe3) + CH3⁻", "ωB97M-V": 1.84, "PBE0-D3(BJ)": 2.0, "r²SCAN-D4": 2.11, "B2GP-PLYP-D3(BJ)": 2.2}, {"member": "e⁻ + PtMe2(PMe3) → PtMe(PMe3) + CH3⁻", "ωB97M-V": 2.26, "PBE0-D3(BJ)": 2.49, "r²SCAN-D4": 2.61, "B2GP-PLYP-D3(BJ)": 2.62}, {"member": "e⁻ + AuMe2(PMe3) → AuMe(PMe3) + CH3⁻", "ωB97M-V": 0.16, "PBE0-D3(BJ)": 0.31, "r²SCAN-D4": 0.37, "B2GP-PLYP-D3(BJ)": 0.2}, {"member": "e⁻ + ZnMe2(PMe3) → ZnMe(PMe3) + CH3⁻", "ωB97M-V": 3.11, "PBE0-D3(BJ)": 3.09, "r²SCAN-D4": 3.01, "B2GP-PLYP-D3(BJ)": 3.12}], "agreement": {"margin": 0.05, "all methods": {"on_each_member's_sign": {"agree": 4, "disagree": 0}, "on_each_pair's_order": {"agree": 6, "disagree": 0}}, "PBE0-D3(BJ) against ωB97M-V": {"on_each_member's_sign": {"agree": 4, "disagree": 0}, "on_each_pair's_order": {"agree": 6, "disagree": 0}, "mean_difference": 0.13, "mean_absolute_difference_as_percent_of_the_mean_size": 7.6, "mean_absolute_difference_in_changes_between_members_as_percent_of_their_mean_size": 8.2}, "r²SCAN-D4 against ωB97M-V": {"on_each_member's_sign": {"agree": 4, "disagree": 0}, "on_each_pair's_order": {"agree": 6, "disagree": 0}, "mean_difference": 0.182, "mean_absolute_difference_as_percent_of_the_mean_size": 12.6, "mean_absolute_difference_in_changes_between_members_as_percent_of_their_mean_size": 15.2}, "B2GP-PLYP-D3(BJ) against ωB97M-V": {"on_each_member's_sign": {"agree": 4, "disagree": 0}, "on_each_pair's_order": {"agree": 6, "disagree": 0}, "mean_difference": 0.193, "mean_absolute_difference_as_percent_of_the_mean_size": 10.4, "mean_absolute_difference_in_changes_between_members_as_percent_of_their_mean_size": 14.8}}}, {"quantity": "the threshold at 0 K of dissociative ionisation, in eV", "methods_and_checks": ["A threshold is the least energy that an electron has to bring for the parts at rest, with no barrier or resonance calculated, and a negative one means that the step gives out energy. Single points in PySCF, in a triple-zeta basis with diffuse functions (quadruple zeta for CCSD(T)), on ωB97X-D3(BJ) structures, with a shared spin–orbit shift and, unless the value is vertical, zero-point energy. A member may never have been made. Each ion has the lowest form that any start reached. Other isomers weren't searched for, and may lie lower. The check that follows covers only the members that are marked as within it. On 16 measured thresholds of dissociative ionisation (of halomethanes, three hydrides and three carbonyls), ωB97M-V is off by a mean of 0.25 eV (2.1%), which passes the limit of 3% that was set beforehand, as do its trends."], "members": [{"member": "e⁻ + PdMe2(PMe3) → PdMe(PMe3)⁺ + CH3 + 2 e⁻", "ωB97M-V": 7.77, "PBE0-D3(BJ)": 7.7, "r²SCAN-D4": 7.68, "B2GP-PLYP-D3(BJ)": 7.75}, {"member": "e⁻ + PtMe2(PMe3) → PtMe(PMe3)⁺ + CH3 + 2 e⁻", "ωB97M-V": 8.41, "PBE0-D3(BJ)": 8.31, "r²SCAN-D4": 8.21, "B2GP-PLYP-D3(BJ)": 8.32}, {"member": "e⁻ + AuMe2(PMe3) → AuMe(PMe3)⁺ + CH3 + 2 e⁻", "ωB97M-V": 7.93, "PBE0-D3(BJ)": 7.87, "r²SCAN-D4": 7.82, "B2GP-PLYP-D3(BJ)": 7.89}, {"member": "e⁻ + ZnMe2(PMe3) → ZnMe(PMe3)⁺ + CH3 + 2 e⁻", "ωB97M-V": 7.54, "PBE0-D3(BJ)": 7.39, "r²SCAN-D4": 7.33, "B2GP-PLYP-D3(BJ)": 7.4}], "agreement": {"margin": 0.05, "all methods": {"on_each_member's_sign": {"agree": 4, "disagree": 0}, "on_each_pair's_order": {"agree": 6, "disagree": 0}}, "PBE0-D3(BJ) against ωB97M-V": {"on_each_member's_sign": {"agree": 4, "disagree": 0}, "on_each_pair's_order": {"agree": 6, "disagree": 0}, "mean_difference": -0.095, "mean_absolute_difference_as_percent_of_the_mean_size": 1.2, "mean_absolute_difference_in_changes_between_members_as_percent_of_their_mean_size": 10.8}, "r²SCAN-D4 against ωB97M-V": {"on_each_member's_sign": {"agree": 4, "disagree": 0}, "on_each_pair's_order": {"agree": 6, "disagree": 0}, "mean_difference": -0.152, "mean_absolute_difference_as_percent_of_the_mean_size": 1.9, "mean_absolute_difference_in_changes_between_members_as_percent_of_their_mean_size": 16.2}, "B2GP-PLYP-D3(BJ) against ωB97M-V": {"on_each_member's_sign": {"agree": 4, "disagree": 0}, "on_each_pair's_order": {"agree": 6, "disagree": 0}, "mean_difference": -0.0725, "mean_absolute_difference_as_percent_of_the_mean_size": 0.9, "mean_absolute_difference_in_changes_between_members_as_percent_of_their_mean_size": 14.8}}}, {"quantity": "the threshold at 0 K of dissociative attachment, with the electron on what remains, in eV", "methods_and_checks": ["A threshold is the least energy that an electron has to bring for the parts at rest, with no barrier or resonance calculated, and a negative one means that the step gives out energy. Single points in PySCF, in a triple-zeta basis with diffuse functions (quadruple zeta for CCSD(T)), on ωB97X-D3(BJ) structures, with a shared spin–orbit shift and, unless the value is vertical, zero-point energy. A member may never have been made. Each ion has the lowest form that any start reached. Other isomers weren't searched for, and may lie lower. Thresholds of attachment aren't checked against measurements."], "members": [{"member": "e⁻ + PdMe2(PMe3) → PdMe(PMe3)⁻ + CH3", "ωB97M-V": 0.62, "PBE0-D3(BJ)": 0.65, "r²SCAN-D4": 0.54, "B2GP-PLYP-D3(BJ)": 0.44}, {"member": "e⁻ + PtMe2(PMe3) → PtMe(PMe3)⁻ + CH3", "ωB97M-V": 0.81, "PBE0-D3(BJ)": 0.8, "r²SCAN-D4": 0.64, "B2GP-PLYP-D3(BJ)": 0.6}, {"member": "e⁻ + ZnMe2(PMe3) → ZnMe(PMe3)⁻ (as loosely held pieces) + CH3", "note": "ZnMe(PMe3)⁻ has 1 stretched or broken Zn–P bond (4.70 Å). Without the long bond, its pieces are CH3Zn (Hirshfeld charge -0.86) and C3H9P (Hirshfeld charge -0.14). So this value isn't comparable with an intact ion's.", "ωB97M-V": 2.4, "PBE0-D3(BJ)": 2.39, "r²SCAN-D4": 2.3, "B2GP-PLYP-D3(BJ)": 2.4}], "agreement": {"margin": 0.05, "all methods": {"on_each_member's_sign": {"agree": 3, "disagree": 0}, "on_each_pair's_order": {"agree": 3, "disagree": 0}}, "PBE0-D3(BJ) against ωB97M-V": {"on_each_member's_sign": {"agree": 3, "disagree": 0}, "on_each_pair's_order": {"agree": 3, "disagree": 0}, "mean_difference": 0.00333, "mean_absolute_difference_as_percent_of_the_mean_size": 1.3, "mean_absolute_difference_in_changes_between_members_as_percent_of_their_mean_size": 2.2}, "r²SCAN-D4 against ωB97M-V": {"on_each_member's_sign": {"agree": 3, "disagree": 0}, "on_each_pair's_order": {"agree": 3, "disagree": 0}, "mean_difference": -0.117, "mean_absolute_difference_as_percent_of_the_mean_size": 9.1, "mean_absolute_difference_in_changes_between_members_as_percent_of_their_mean_size": 5.1}, "B2GP-PLYP-D3(BJ) against ωB97M-V": {"on_each_member's_sign": {"agree": 3, "disagree": 0}, "on_each_pair's_order": {"agree": 3, "disagree": 0}, "mean_difference": -0.13, "mean_absolute_difference_as_percent_of_the_mean_size": 10.2, "mean_absolute_difference_in_changes_between_members_as_percent_of_their_mean_size": 11.8}}}]}